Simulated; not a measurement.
{"formula": "K5H3S5O14", "space_group": "C2/m", "property": "band gap under pressure", "method": {"name": "r²SCAN, from cells of slightly less and more volume with the shape and atoms relaxed, at 0 K", "program": "dft", "known_error": "In our tests of r²SCAN on nine mostly stiff crystals without moments, the gap's dE/d ln V was on average 1.0 eV from the measured one and its dE/dP 7 meV per GPa, though a soft crystal's error per GPa can be many times that."}, "notes": ["The remaining notes are on the crystal's structure and ground state.", "The gap in r²SCAN is typically 20 to 30% too narrow, by our tests."], "structure": {"cell": {"a": 20.554, "b": 5.865, "c": 14.576, "beta": 103.29}, "sites": [["K", "2a", 0, 0, 0], ["K", "2c", 0, 0, 0.5], ["K", "4i", 0.2076, 0, 0.1294], ["K", "4i", 0.2204, 0, 0.6146], ["K", "4i", 0.4164, 0, 0.2856], ["K", "4i", 0.4218, 0, 0.8016], ["H", "4i", 0.1185, 0, 0.87], ["H", "4i", 0.3337, 0, 0.0461], ["H", "4i", 0.4007, 0, 0.5794], ["S", "4i", 0.0476, 0, 0.2901], ["S", "4i", 0.1599, 0, 0.3455], ["S", "4i", 0.1805, 0, 0.8524], ["S", "4i", 0.3692, 0, 0.4874], ["S", "4i", 0.3928, 0, 0.0211], ["O", "4i", 0.0378, 0, 0.1869], ["O", "4i", 0.2268, 0, 0.9443], ["O", "4i", 0.2978, 0, 0.4833], ["O", "4i", 0.4443, 0, 0.1087], ["O", "8j", 0.0218, 0.209, 0.3257], ["O", "8j", 0.1071, 0.2929, 0.0349], ["O", "8j", 0.1081, 0.2926, 0.5521], ["O", "8j", 0.1758, 0.2098, 0.2961], ["O", "8j", 0.1834, 0.2078, 0.7979]], "relaxed_in": "r²SCAN", "starting_structure": "a measured one from the Crystallography Open Database"}, "values": {"gap_slope_with_pressure_meV_per_GPa": 84.5, "gap_slope_with_log_volume_eV": -1.73, "least_direct_gap_slope_with_log_volume_eV": -1.8, "hydrostatic_bulk_modulus_GPa": 20.5}, "ground_state": {"method": "r²SCAN", "program": "dft", "energy_above_hull_meV_per_atom": 105, "band_gap_eV": 4.24, "magnetic_order": "none"}, "notes_on_the_results": {"notes": ["With 2% less and more volume (steps of 0.02 in ln V), and the shape and atoms relaxed, the pressure changes by +0.43 and −0.39 GPa, which is a bulk modulus of 20.5 GPa. Each 1% of volume changes a by 0.27%, b by 0.37% and c by 0.45%, and the angles too.", "The r²SCAN gap changes by +35 meV when squeezed and by −34 meV when stretched, so dE/d ln V is −1.73 eV and dE/dP is 84.5 meV per GPa.", "The least direct gap changes by +36 meV when squeezed and by −36 meV when stretched, so its dE/d ln V is −1.80 eV and its dE/dP is 88.0 meV per GPa."]}, "run_times": {"this_property": ["r²SCAN relaxation in a fixed cell, 9 runs (54 atoms, 60 k-points): from 38 s (6 steps) to 3.9 min (11 steps) on 16 vCPUs, summing to 21 min.", "r²SCAN single point with band energies, 3 runs (54 atoms, 15 k-points): from 12 s (bands at 22 k-points) to 51 s (bands at 38 k-points) on 16 vCPUs, summing to 94 s.", "Together these used 5.9 vCPU-hours."]}}